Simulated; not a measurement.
{"formula": "Mg2ZnTeO6", "space_group": "R3", "property": "piezoelectric response", "method": {"name": "r²SCAN, from the Berry phases and stresses of strained cells, the Born charges and the vibrations at Γ, at 0 K", "program": "dft", "known_error": "In our tests of r²SCAN on three crystals like wurtzite, d₃₃ was 2 to 20% from the measured one, and a soft crystal's coefficients, or those whose electrons' and atoms' parts largely cancel, can be much further off."}, "notes": ["The coefficients are the independent ones of one domain, in Voigt's notation, with x along a and y in the plane of a and b. e is for a held strain, and d for a free crystal. Both change sign in the inverted crystal.", "The values leave out spin–orbit coupling.", "The remaining notes are on the crystal's structure and ground state.", "The gap in r²SCAN is typically 20 to 30% too narrow, by our tests."], "caution": "Some of these results are doubtful; see the notes after them.", "values": {"largest_longitudinal_e_C_per_m2": 1.05, "largest_longitudinal_d_pC_per_N": 8.4, "largest_shear_d_pC_per_N": 15.6, "size_of_hydrostatic_d_pC_per_N": 5.3, "largest_longitudinal_g_mV_m_per_N": 81.1, "largest_thickness_coupling_k2_percent": 4.5, "largest_shear_thickness_coupling_k2_percent": 9.3, "largest_clamped_film_e31f_C_per_m2": 0.87, "largest_harvesting_figure_GPa": 8.6, "e_C_per_m2": {"e11": -0.27, "e14": 0.12, "e15": 0.44, "e22": 0.26, "e31": 0.57, "e33": 1.05}, "d_pC_per_N": {"d11": -2.9, "d14": 4.2, "d15": 12.7, "d22": 3.4, "d31": 0.7, "d33": 3.9}, "elastic_constants_GPa": {"C11": 271, "C12": 117, "C13": 78.2, "C33": 243, "C44": 50.3, "C14": 23.1, "C15": 6.5}}, "structure": {"cell": {"a": 5.161, "c": 13.894}, "sites": [["Mg", "3a", 0, 0, 0], ["Mg", "3a", 0, 0, 0.49], ["Zn", "3a", 0, 0, 0.2162], ["Te", "3a", 0, 0, 0.6953], ["O", "9b", 0.001, 0.7099, 0.6043], ["O", "9b", 0.0299, 0.3351, 0.7639]], "relaxed_in": "r²SCAN", "starting_structure": "a calculated one from the Alexandria database"}, "ground_state": {"method": "r²SCAN", "program": "dft", "energy_above_hull_meV_per_atom": 25, "magnetic_order": "none"}, "notes_on_the_results": {"notes": ["The longitudinal e is largest in size along c, at +1.05 C/m². Of that, +0.12 comes from the electrons with the atoms held, and +0.93 from the atoms' shifts, to which the vibration at 120 cm⁻¹ (74% Zn and 14% O, by kinetic energy) gives +0.66.", "A plate's most nearly longitudinal thickness vibration has a coupling k² of up to 4.5%, with the plate's normal along (x, y, z) = (0.12, 0.72, 0.68). Along it, the static permittivity with the cell held is 12.5, and the stiffness against stretching is 194 GPa. A shear thickness vibration's k² is up to 9.3%, with the normal along (x, y, z) = (0.65, 0.76, 0.00). Its motion is along (x, y, z) = (−0.39, 0.30, 0.87), with an e of 0.56 C/m² in size and a stiffness at zero field of 36.9 GPa. The static permittivity along that normal is 9.3.", "In a film that its substrate holds in the plane, the transverse coefficient e₃₁,f, which is the charge on its faces for a stretch in the plane, is up to 0.87 C/m² in size, with the film's normal along (x, y, z) = (0.19, 0.98, 0.00). With that normal, e₃₁,f is −0.87 C/m² for a stretch along (x, y, z) = (0.96, −0.19, 0.20), against −0.14 for one across that. Of the −0.87, −0.03 comes from the electrons with the atoms held, and −0.84 from the atoms' shifts, to which the vibration at 191 cm⁻¹ (72% Zn, 15% O and 11% Te, by kinetic energy) gives −0.90. The harvesting figure e₃₁,f²/ε is up to 8.6 GPa, with the normal along (x, y, z) = (0.19, 0.98, 0.00), where the film's relative permittivity is 9.9.", "In size, the largest longitudinal d is 8.4 pC/N, along (x, y, z) = (0.20, 0.84, 0.51). The largest voltage coefficient g of a plate with electrodes on its faces, which is d over the free crystal's permittivity, both along its normal, is 81.1 mV m/N, along (x, y, z) = (0.22, 0.89, 0.41). The largest shear coefficient of any cut is 15.6 pC/N in size, with the field along (x, y, z) = (0.71, 0.71, 0.06), and the shear in a plane that contains the field. The hydrostatic coefficient, which is the polarisation that an equal pressure on all sides gives, is 5.3 pC/N in size. For a field along the polar axis, in whichever sense gives the larger result, the least of the three principal strain coefficients is 0.7 pC/N. That is no further from zero than its error of 0.8 pC/N, so its sign isn't settled."]}, "run_times": {"this_property": ["r²SCAN DFPT Γ-point phonons, permittivity and Born charges with their ground state (10 atoms, 98 k-points, further k-points of its own for the field's response): 21 s on 16 vCPUs (AMD EPYC).", "r²SCAN single point with Berry-phase polarisation, 5 runs (10 atoms, 5×5×5 k-mesh): 9 to 16 s each on 4 vCPUs (AMD EPYC), summing to 68 s.", "Together these used 10 vCPU-minutes."]}}